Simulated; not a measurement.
{"formula": "AgScTe2", "space_group": "P-3m1", "property": "band gap under pressure", "method": {"name": "r²SCAN+rVV10, from cells of slightly less and more volume with the shape and atoms relaxed, at 0 K", "program": "dft", "known_error": "In our tests of r²SCAN on nine mostly stiff crystals without moments, the gap's dE/d ln V was on average 1.0 eV from the measured one and its dE/dP 7 meV per GPa, though a soft crystal's error per GPa can be many times that."}, "notes": ["The remaining notes are on the crystal's structure and ground state.", "r²SCAN+rVV10 puts Cu's and Ag's filled d levels too high, so such a compound's gap is typically 0.6 to 1.1 eV too narrow, and can close.", "With spin–orbit coupling a gap in r²SCAN+rVV10 is usually too narrow, so it needn't be nearer the real one than the gap without."], "caution": "Some of these results are doubtful; see the notes after them.", "values": {"gap_slope_with_pressure_meV_per_GPa": -56.1, "gap_slope_with_log_volume_eV": 3.36, "least_direct_gap_slope_with_log_volume_eV": 1.63, "hydrostatic_bulk_modulus_GPa": 59.9}, "structure": {"cell": {"a": 4.185, "c": 6.857}, "sites": [["Ag", "1a", 0, 0, 0], ["Sc", "1b", 0, 0, 0.5], ["Te", "2d", "1/3", "2/3", 0.2563]], "relaxed_in": "r²SCAN+rVV10", "starting_structure": "a calculated one from the Alexandria database"}, "ground_state": {"method": "r²SCAN+rVV10", "program": "dft", "energy_above_hull_meV_per_atom": 4, "band_gap_eV": 0.4, "band_gap_with_spin_orbit_eV": 0.13, "magnetic_order": "none"}, "notes_on_the_results": {"notes": ["With 1% less and more volume (steps of 0.01 in ln V), and the shape and atoms relaxed, the pressure changes by +0.61 and −0.58 GPa, which is a bulk modulus of 59.9 GPa. Each 1% of volume changes a by 0.33% and c by 0.34%.", "The r²SCAN+rVV10 gap changes by −34 meV when squeezed and by +33 meV when stretched, so dE/d ln V is 3.36 eV and dE/dP is −56.1 meV per GPa.", "The least direct gap changes by −17 meV when squeezed and by +16 meV when stretched, so its dE/d ln V is 1.63 eV and its dE/dP is −27.2 meV per GPa.", "Spin–orbit coupling more than halves the gap in r²SCAN+rVV10, so these values, which leave it out, may be far off."]}, "run_times": {"this_property": ["r²SCAN+rVV10 relaxation in a fixed cell, 5 runs (4 atoms, 450 k-points): from 9 s (1 step) to 14 s (2 steps) on 4 vCPUs (AMD EPYC), summing to 55 s.", "r²SCAN+rVV10 single point with band energies, 3 runs (4 atoms, bands at 47 k-points): from 7 s (288 k-points) to 8 s (243 k-points) on 4 vCPUs (AMD EPYC), summing to 23 s.", "Together these used 5.2 vCPU-minutes."]}}